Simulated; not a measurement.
{"formula": "SrSiO3", "space_group": "C2/c", "property": "relaxed structure and ground state", "method": {"name": "PBE", "program": "VASP 6.6.1", "in_general": "The crystal is relaxed with density functional theory in VASP, a plane-wave PAW code, using PBE, a GGA functional, with spin. DFT starts from a learned potential's guess (PET-MAD or PET-OMat) where that lies near the starting structure, and from the starting structure too where the guess goes far. A few collinear magnetic orders are tried wherever a moment survives, and the relaxation keeps the starting symmetry unless such an order lowers it. All this is at 0 K, for perfectly ordered crystals, without zero-point energy, spin–orbit coupling, a Hubbard U or long-range dispersion forces. VASP gives the energies, forces and stresses, and our own optimiser moves the atoms and the cell, with the stress corrected for the finite cutoff."}, "structure": {"cell": {"a": 12.483, "b": 7.232, "c": 10.981, "beta": 111.68}, "sites": [["Sr", "4c", 0.25, 0.25, 0], ["Sr", "8f", 0.0874, 0.2389, 0.4992], ["Si", "4e", 0, 0.8308, 0.25], ["Si", "8f", 0.1237, 0.4579, 0.2464], ["O", "4e", 0, 0.3678, 0.25], ["O", "8f", 0.0473, 0.0662, 0.8894], ["O", "8f", 0.1069, 0.3105, 0.748], ["O", "8f", 0.1273, 0.4075, 0.1053], ["O", "8f", 0.2219, 0.4063, 0.3853]], "relaxed_in": "PBE", "starting_structure": "a measured one from the Crystallography Open Database", "before_relaxation": {"space_group": "C2/c", "cell": {"a": 12.333, "b": 7.146, "c": 10.885, "beta": 111.57}, "sites": [["Sr", "4c", 0.25, 0.25, 0], ["Sr", "8f", 0.0873, 0.2396, 0.4992], ["Si", "4e", 0, 0.8319, 0.25], ["Si", "8f", 0.1241, 0.4574, 0.246], ["O", "4e", 0, 0.369, 0.25], ["O", "8f", 0.0468, 0.0658, 0.8888], ["O", "8f", 0.1072, 0.3097, 0.7495], ["O", "8f", 0.1272, 0.4067, 0.1045], ["O", "8f", 0.222, 0.4059, 0.3832]]}}, "values": {"volume_Å3_per_atom": 15.35, "density_g_per_cm3": 3.54, "formation_energy_eV_per_atom": -3.009, "band_gap_eV": 4.63, "least_direct_gap_eV": 4.69, "magnetic_order": "none"}, "measured": ["Measured at 293 K: a = 12.333 Å, b = 7.146 Å, c = 10.885 Å and β = 111.57° (Nishi, Acta Crystallographica C, 1997; COD 2006166). The relaxed volume is 3.3% larger. In the measured cell, the relaxed fractional coordinates put every atom within 0.03 Å of its measured place."], "notes_on_the_results": {"notes": ["Relaxed SrSiO₃: space group C2/c, 30 atoms in the primitive cell, 15.35 Å³ per atom, 3.54 g/cm³", "Neighbours: Sr1 and Sr2 have 8 O at 2.48 to 2.78 Å. Si1 and Si2 have 4 O at 1.61 to 1.69 Å [SiO₄ tetrahedron, angles 105 to 125°]. O1 and O3 have 2 Si at 1.69 Å (135° apart) and 2 Sr at 2.70 to 2.72 Å. O2, O4 and O5 have 1 Si at 1.61 Å and 3 Sr at 2.48 to 2.78 Å. The shortest Si–Si distance is 3.12 Å and Sr–Si 3.35 Å.", "Formation energy: −3.009 eV per atom, from fcc Sr (space group Fm-3m), Si (space group Fd-3m) and O₂ molecules.", "Magnetism: no moments survive from a start with parallel spins.", "Band gap (PBE): 4.63 eV, indirect, from a point near k = (0, 0, 0.33) to Γ. At their nearest, the two edges' k-points lie 0.21 Å⁻¹ apart. The least direct gap is 4.69 eV, at Γ. Here k is in the reciprocal axes of the conventional cell."]}, "run_times": {"this_calculation": ["VASP, PBE single point, 2 runs (30 atoms): 92 s (15 k-points, spin-polarised, light settings) and 1.9 min (48 k-points) on 32 vCPUs (Intel Xeon).", "The learned potential PET-OMat, finite-difference Hessian to precondition DFT's relaxation (30 atoms): 14 s on 4 vCPUs (AMD EPYC).", "VASP, PBE relaxation (30 atoms, 15 k-points, 3 steps): 2.5 min on 32 vCPUs (Intel Xeon).", "VASP, PBE single point with band energies (30 atoms, 24 k-points, bands at 79 k-points): 4.2 min on 32 vCPUs (Intel Xeon).", "Together these used 5.4 vCPU-hours."]}}